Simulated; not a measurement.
{"formula": "VCoNi2", "space_group": "I-4m2", "property": "magnetocrystalline anisotropy and orbital moments", "method": {"name": "r²SCAN with spin–orbit coupling, in the projected form, by second variation, summed by tetrahedra", "program": "dft", "known_error": "On 20 ferromagnetic metals in our tests, given their measured structures and orders, it had the measured easy direction for 16 and the anisotropy constant within a factor of two for 10, but another order can reverse its sign. r²SCAN has no unique form for spins that can tilt. On 60 random magnets with small cells, in the DFT code but with smearing, older PAW data and coarser k-meshes, the spin–orbit part in its multicollinear form, which we trust less, differed from the projected form's by a median of 21%, and had the other sign for 6. In the projected form, second variation came within 10% of self-consistent runs for 56 of the 58 of those that had both."}, "notes": ["In the calculated order, spins are opposed in all of the Co–V pairs at 2.49 Å and in none of the Co–Co pairs at 3.55 Å. The real crystal's pattern can be another.", "The anisotropy is for 0 K, and includes the dipolar energy. We haven't tested the orbital moments against measurements.", "An element's sites are numbered as they come in the structure.", "The remaining notes are on the crystal's structure and ground state.", "r²SCAN puts the magnetic metals Cr, Fe and Co too low in energy beside many of their compounds, so one that has been made can seem unstable, most of all where that element is among its competing phases.", "r²SCAN can give a metal moments that are too large, or that the real one lacks, and can choose the wrong order."], "structure": {"cell": {"a": 3.55, "c": 6.985}, "sites": [["V", "2a", 0, 0, 0], ["Co", "2c", 0, 0.5, 0.25], ["Ni", "2b", 0, 0, 0.5], ["Ni", "2d", 0, 0.5, 0.75]], "relaxed_in": "r²SCAN", "starting_structure": "a calculated one from the Alexandria database"}, "values": {"anisotropy_constant_MJ_per_m3": 0.2, "anisotropy_energy_meV_per_magnetic_atom": 0.028, "easy_axis": "c", "direction_is_clear_of_the_k_point_error": true, "spin_magnetisation_T": 0.19, "orbital_moments_μB": {"spins along c": {"V": -0.004, "Co": 0.061, "Ni1": 0.013}, "spins along a": {"V": -0.007, "Co": 0.054, "Ni1": 0.022}}}, "ground_state": {"method": "r²SCAN", "program": "dft", "energy_above_hull_meV_per_atom": 38, "magnetic_order": "ferrimagnetic"}, "notes_on_the_results": {"notes": ["Spin–orbit coupling is added to the collinear state by second variation. In r²SCAN the spin moments within atomic spheres are V −0.78, Co 1.45, Ni1 0.25, Ni2 0.06 μB. The magnetic atoms are taken to be those of V and Co.", "The easy axis is c. Spins at right angles to it, along a, cost 0.0280 meV per magnetic atom more, so K = 0.204 MJ/m³, to within about 0.036 from the k-points and how they are summed.", "In meV per magnetic atom, the energy along a less that along c is made of +0.0334 from spin–orbit coupling in second variation with smearing, −0.0003 from removing the smearing and −0.0051 from the dipolar fields between the atoms (without a sample's shape). Half the change in each element's spin–orbit energy is V −0.0069, Co +0.0559, Ni −0.0171. That splits what two elements cause together equally between them, and would add up to the first part if second order were exact.", "Orbital moments are means over a site's atoms, projected on orthogonalised (Löwdin) atomic orbitals, in second variation, and positive where parallel to the atom's spin.", "The anisotropy field 2|K|/M would be 2.64 T and the hardness 2.61, but no field, magnetic hardness or energy product is given as a value where μ₀M is under 0.2 T.", "The dipolar part is summed over the spin density of the run without spin–orbit coupling. It leaves out each atom's field on itself, taking an atom to be all the points that lie nearest to it. With touching spheres as the atoms, it would be −0.0053 meV per magnetic atom, in place of −0.0051.", "In its projected form, r²SCAN sees the spin density only along the direction that is being tested, so a tilt of the spins away from that direction has no exchange field.", "The finest k-mesh has 23,328 points. The directions' energies are summed on it by tetrahedra, which have no smearing but converge more slowly with the k-mesh. The density, the spin and orbital moments and the elements' shares have a Gaussian smearing of 0.1 eV. The PAW data and the cutoff, of 561 eV, are the defaults of the DFT code.", "The remaining notes are on the crystal's structure and ground state.", "Another structure of this formula, one built by analogy with a form of TaCoNi₂, in space group Amm2, lies 14 meV per atom below the crystal."]}, "run_times": {"this_property": ["r²SCAN single point (4 atoms, 864 k-points, spin-polarised): 11 s on 4 vCPUs (Intel Xeon).", "NumPy and SciPy, dipolar sum over the spin density: 1 s on 4 vCPUs (Intel Xeon).", "r²SCAN single point with force-theorem magnetic anisotropy, continued from the converged state, 2 runs (4 atoms, 864 k-points, spin-polarised): 79 s (6,912-point k-mesh for the non-self-consistent bands) and 2.5 min (23,328-point k-mesh for the non-self-consistent bands) on 4 vCPUs (Intel Xeon).", "Together these used 16 vCPU-minutes."]}}